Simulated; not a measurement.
{"property": "adsorption energy", "adsorbate": "Si(OEt)4", "adsorbate_name": "tetraethoxysilane", "adsorbate_formula": "C8H20O4Si", "surface": "bare NiAl(110)", "series": ["Adsorption of the compounds SiX4 on bare NiAl(110), changing the ligands", "Adsorption of Si(OEt)4 on bare silicides and aluminides, changing the compound"], "definition": "The energy of the slab with one adsorbate, less those of the relaxed clean slab and the free adsorbate, so that a negative one means binding. It has no zero-point, thermal or spin–orbit term.", "method": "Plane-wave PAW DFT, with a dipole correction and Gaussian smearing of 0.2 eV, extrapolated to none. r²SCAN+rVV10 relaxed the slabs at a cutoff of 570 eV with a shifted 2×2 mesh, and their energies are single points with a Γ-centred 3×3 mesh. rev-vdW-DF2 and vdW-DF2 each relaxed the lowest structure and its references again, with no search of its own (so a looser form may be lower in it) and with the slab scaled to its own lattice, at 510 eV (570 for vdW-DF2). The free adsorbate is in a box, at Γ with 0.01 eV of smearing, relaxed from a conformer that the learned potential OrbMol chose. The DFT code's cutoffs are the middle of a smooth edge, and its single points have its search for lower electronic states. The slab's runs have no spin.", "slab": "The slab was cut from the bulk crystal, with 4 atomic layers. The lowest 2 are held at the bulk's places. Its cell has 32 Ni and 32 Al, and one adsorbate on one side, which is 1.08 per nm².", "search": "The learned potential PET-MAD with D3 and another learned potential proposed poses from 240 starts and 48 further moves. DFT took a few steps in 10 trials, and went on to relax 4. The search was for the whole molecule, and didn't look for its reactions, whose products may lie much lower. Starts were put in contact, so a barrier may lie between the gas and a structure here.", "known_errors": "Against 16 measured energies of NH₃ and small organic molecules on Cu, Ag, Au and Pt, r²SCAN+rVV10 failed our check. It missed them by 0.22 eV on average (31% of their mean), always binding too strongly, and changes between like cases by 0.22 eV (42%). The other methods' errors in the energies were 11% in rev-vdW-DF2, 34% in vdW-DF2 and 55% in RPBE (4 cases). None of those adsorbates had Si. Against the RPA on its own structures, on Cu, Ru, Mo and TiN, r²SCAN+rVV10 bound molecules more strongly by 0.42 eV on average (44%, in 38 cases), and atoms and radicals by 0.45 eV (12%, in 17). rev-vdW-DF2 did so by 21% and 13%. In 70 random cases, two searches that were at least as thorough as this one differed by over 0.05 eV in five (by up to 1.2 eV, or about 50%), and in a sixth only one of them found a minimum with the molecule whole. So a lower structure is missed in a few per cent or more. In 25 cases, 1.3 to 2 times the area moved the energy by 0.02 eV on average (1%), and 0.19 at most. On ten metallic faces two more held layers moved CO's and O's energies by 0.06 eV on average (2%), and by 0.13 at most.", "doubts": ["Some of these results are doubtful; see the notes after them."], "adsorption_energy_eV": {"r²SCAN+rVV10": -1.57, "rev-vdW-DF2": -1.5, "vdW-DF2": null}, "why_null": {"vdW-DF2": "It didn't keep this form in that functional. It is split into C6H15O3Si (bonded to the surface's Al and Ni) and C2H5O (bonded to the surface's Al). Within the adsorbate 1 Si–O bond opened."}, "agreement": "The 2 functionals agree on the sign. They span 0.07 eV, or 4% of r²SCAN+rVV10's value.", "in_r²SCAN+rVV10": {"geometry": {"about": "A bond here is a distance within 0.4 Å of the sum of two covalent radii, or 0.3 Å with H.", "binding": "Its Si is bonded to 1 Ni of the surface; 3 of its O are each bonded to 1 Al of the surface.", "bonds_to_the_surface": {"adsorbate Si (which had bonds to 4 O) to surface Ni": {"ang": [2.21], "bond_index_ICOBI": [0.43]}, "adsorbate O (which had bonds to 1 C and 1 Si) to surface Al": {"ang": [1.85, 1.89, 2.07], "bond_index_ICOBI": [0.46, 0.44, 0.32]}}, "height_of_its_lowest_O_over_the_outermost_Al_and_Ni_ang": 2.02, "its_most_changed_bonds_free_and_adsorbed_ang": {"Si–O": [[1.625, 1.952], [1.625, 1.923], [1.625, 1.74], [1.625, 1.656]], "C–O": [[1.427, 1.448], [1.427, 1.447], [1.427, 1.441], [1.427, 1.426]]}, "largest_move_in_the_slab_but_for_H_ang": {"Al": 0.2}, "shortest_distance_to_its_periodic_images_ang": 2.49}, "parts_of_the_energy_eV": {"straining_the_slab": 0.37, "straining_the_adsorbate": 5.47, "between_its_periodic_images_without_the_slab": -0.07, "joining_the_two_in_those_shapes": -7.34}, "rVV10's_term_within_the_whole_eV": -0.95, "bader_charges_e": {"net_on_the_adsorbate's_atoms": -1.1, "at_its_closest_bonds_before_and_after": {"adsorbate Si (which had bonds to 4 O)": [3.32, 2.48], "surface Ni": [-1.8, -2.1], "adsorbate O (which had bonds to 1 C and 1 Si)": [-1.42, -1.44], "surface Al": [1.51, 1.93]}}, "dipole_of_the_free_adsorbate_debye": 0.01, "work_function_clean_and_covered_eV": [4.87, 3.41], "d_band_centre_of_the_clean_site_from_the_fermi_level_eV": {"Ni": -1.65}, "other_relaxed_structures": [{"binding": "Its Si is bonded to 1 Ni of the surface; 3 of its O are each bonded to 1 Al of the surface.", "closest_bonds": ["adsorbate Si (which had bonds to 4 O) to surface Ni, 2.20 Å", "adsorbate O (which had bonds to 1 C and 1 Si) to surface Al, 1.87 Å"], "energy_from_the_same_zero_eV": -1.52}, {"binding": "2 of its O are each bonded to 1 Al of the surface.", "closest_bonds": ["adsorbate O (which had bonds to 1 C and 1 Si) to surface Al, 2.15 Å", "adsorbate O (which had bonds to 1 C and 1 Si) to surface Al, 2.17 Å"], "energy_from_the_same_zero_eV": -1.33}], "structure": {"about": "In Å, from the slab's nearest atom, with z along the outward normal.", "cell_ang": [[11.43, 0.0, 0.0], [-5.715, 8.082, 0.0], [0.0, 0.0, 30.0]], "adsorbate": ["Si 1.60 -1.86 1.80", "C 2.50 -5.23 3.35", "C 3.35 -4.04 2.96", "O 2.82 -3.34 1.80", "H 1.50 -4.91 3.64", "H 2.96 -5.74 4.20", "H 2.42 -5.93 2.52", "H 4.36 -4.36 2.69", "H 3.41 -3.32 3.78", "C 3.63 -0.62 4.33", "C 3.99 -0.71 2.87", "O 2.82 -0.64 2.02", "H 4.53 -0.76 4.93", "H 3.21 0.36 4.57", "H 2.90 -1.38 4.61", "H 4.62 0.14 2.57", "H 4.55 -1.62 2.63", "C 0.68 1.59 3.18", "C -0.16 0.36 2.92", "O 0.30 -0.40 1.78", "H 0.30 2.10 4.07", "H 1.72 1.33 3.34", "H 0.63 2.27 2.34", "H -0.14 -0.31 3.78", "H -1.20 0.63 2.72", "C -0.62 -3.04 4.88", "C -0.31 -2.89 3.41", "O 1.00 -2.36 3.26", "H -0.59 -2.07 5.38", "H -1.62 -3.45 5.01", "H 0.10 -3.70 5.36", "H -0.37 -3.87 2.91", "H -1.04 -2.25 2.91"], "nearest_atoms_of_the_slab": ["Al 0.00 0.00 0.00", "Al 2.89 -4.02 0.04", "Al 2.93 -0.07 0.03", "Ni 1.37 -2.07 -0.40", "Ni 1.50 1.98 -0.37", "Al 5.78 0.00 -0.19", "Ni 1.47 -6.05 -0.36", "Ni 4.45 -2.04 -0.43", "Al 0.06 3.99 -0.19", "Al -0.01 -4.08 -0.20", "Ni -1.47 -2.05 -0.39", "Al -2.85 0.00 -0.16", "Ni -1.43 2.02 -0.36", "Ni 4.29 1.98 -0.35", "Al 2.88 4.00 -0.15"]}}, "as_the_other_functionals_relaxed_it": {"rev-vdW-DF2": {"lattice_longer_by_percent": 0.8, "bond_from_its_Si_to_Ni_ang": 2.23}}, "orbital_levels_from_the_vacuum_eV": {"about": "An empty level within 1.2 eV of the vacuum is left out.", "r²SCAN+rVV10": {"free_adsorbate": {"highest_filled": -6.66}}}, "notes_on_the_results": {"doubts": ["It counts as whole, but has 2 Si–O bonds stretched by over 18%, and so has gone part of the way to a reaction."]}, "runs_below": "They are those on the slab with its adsorbate, and any that ran out of memory. The references' had like inputs, and are left out with their warnings. The first steps were stopped after six on purpose, which the DFT code can call a failure.", "run_times": ["run in the DFT code that needed more memory: 47 s on 8 vCPUs (AMD EPYC).", "relaxations with a learned potential, and not DFT (97 atoms): 57 s on one shared H100.", "search for poses with the learned potential PET-MAD-S 1.6.0 and D3 (97 atoms): 1,513 s on 16 vCPUs (AMD EPYC).", "r²SCAN+rVV10 first steps from several poses in the DFT code, 3 runs (97 atoms): 363 to 1,132 s each on 8 vCPUs (AMD EPYC, Intel Xeon).", "r²SCAN+rVV10 relaxation, 4 runs (97 atoms): 149 to 555 s each on 8 vCPUs (AMD EPYC, Intel Xeon).", "r²SCAN+rVV10 single point, 4 runs (97 atoms): 276 to 1,506 s each on 8 vCPUs (AMD EPYC, Intel Xeon).", "rev-vdW-DF2 relaxation (97 atoms): 709 s on 8 vCPUs (AMD EPYC).", "rev-vdW-DF2 single point (97 atoms): 82 s on 8 vCPUs (AMD EPYC).", "vdW-DF2 relaxation (97 atoms): 809 s on 8 vCPUs (Intel Xeon).", "vdW-DF2 single point (97 atoms): 209 s on 8 vCPUs (Intel Xeon)."]}